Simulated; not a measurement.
{"formula": "V4GeC2", "space_group": "R-3m", "property": "electric field gradients and quadrupole couplings", "method": {"name": "r²SCAN", "program": "dft", "known_error": "In our tests on 74 crystals, none a known magnet or with a U, 83 quadrupole couplings lay typically 10% from the measured ones, but small ones can be far off, and in four salts with nearly degenerate d orbitals Fe's Mössbauer splittings were mostly 1.6 to 3 times too large."}, "notes": ["The gradients are for atoms at rest. Vzz is the tensor's principal value of largest size. A coupling is the size of eQVzz/h, for the isotope's tabulated quadrupole moment Q (Stone, IAEA, INDC(NDS)-0833, 2021). A site's number counts its element's sites in the structure's order.", "The gradients are those of the magnetic state, whose order, uneven filling of the orbitals or slight distortion can give a site a gradient or an asymmetry that the structure's symmetry forbids. Where it makes a site's atoms differ, the largest is given. An NQR line leaves out the hyperfine field of that order, which would split it.", "The remaining notes are on the crystal's structure and ground state.", "r²SCAN can give a metal moments that are too large, or that the real one lacks, and can choose the wrong order."], "caution": "Some of these results are doubtful; see the notes after them.", "structure": {"cell": {"a": 2.917, "c": 32.653}, "sites": [["V", "6c", 0, 0, 0.1325], ["V", "6c", 0, 0, 0.2691], ["Ge", "3a", 0, 0, 0], ["C", "6c", 0, 0, 0.4317]], "relaxed_in": "r²SCAN", "starting_structure": "a calculated one from the Alexandria database"}, "values": {"sites": {"V1": {"Vzz_1e21_V_per_m2": -1.34, "asymmetry": 0.0, "Vzz_axis": "along c", "isotope": "51V", "quadrupole_coupling_size_MHz": 1.68, "highest_NQR_line_MHz": 0.36}, "V2": {"Vzz_1e21_V_per_m2": -1.5, "asymmetry": 0.0, "Vzz_axis": "along c", "isotope": "51V", "quadrupole_coupling_size_MHz": 1.88, "highest_NQR_line_MHz": 0.404}, "Ge": {"Vzz_1e21_V_per_m2": -20.3, "asymmetry": 0.0, "isotope": "73Ge", "quadrupole_coupling_size_MHz": 96.4, "highest_NQR_line_MHz": 16.1}, "C": {"Vzz_1e21_V_per_m2": 0.07, "asymmetry": 0.0}}}, "ground_state": {"method": "r²SCAN", "program": "dft", "energy_above_hull_meV_per_atom": 96, "magnetic_order": "ferromagnetic", "kind_of_order_is_decided_in_this_method": false}, "notes_on_the_results": {"notes": ["By Löwdin's projections, V1's d orbitals hold 3.85 electrons, and dxy + dx²−y² − (dxz + dyz)/2 − dz² is −0.06, with z along the axis of Vzz; V2's d orbitals hold 3.92 electrons, and dxy + dx²−y² − (dxz + dyz)/2 − dz² is −0.13, with z along the axis of Vzz. These counts move charge from anions to cations, so they compare only between sites with like neighbours, and to about 0.03 electron. A positive imbalance makes Vzz more positive, but uneven p orbitals, which aren't counted, often outweigh it.", "At Ge and C, a coarser mesh of k-points may change the gradient by up to a quarter, or by 0.04 × 10²¹ V/m² where it is small.", "The remaining notes are on the crystal's structure and ground state.", "The magnetic order is undecided, since the lowest states are too close to rank with confidence."]}, "run_times": {"this_property": ["r²SCAN single point with electric field gradients, 2 runs (7 atoms, spin-polarised): 32 s (2,450 k-points) and 49 s (5,488 k-points) on 16 vCPUs (Intel Xeon).", "r²SCAN single point (7 atoms, 1,568 k-points, spin-polarised): 23 s on 16 vCPUs (Intel Xeon).", "Together these used 28 vCPU-minutes."]}}